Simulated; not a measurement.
{"formula": "Ga2O3", "space_group": "C2/m", "property": "Seebeck coefficient against doping and temperature", "of": {"carriers": "electrons"}, "method": {"name": "Boltzmann equation at a constant relaxation time, on HSE06's bands with spin–orbit coupling, as our own script fitted them to its levels and r²SCAN's", "program": "The DFT code and BoltzTraP2 26.3.1", "known_error": "In our only tests with gaps over 1 eV in r²SCAN, on three oxides and TiCoSb, whose gaps reach 2.2 eV, it fell short of all 14 measured coefficients, typically by a third."}, "notes": ["BoltzTraP2 interpolated the bands from 328 k-points that symmetry leaves distinct, and misses further points near the edges by about 2 meV.", "Each mass is that of one parabolic band with as many electrons and the same conductivity or Seebeck coefficient.", "The values without an axis are for grains of all orientations side by side. In so low a symmetry the axes are the conductivity's principal ones, which are found anew at each doping and temperature.", "While one sign of carrier conducts, the coefficient depends on how the relaxation time changes with energy, and not on its length. The second set of values has scattering in proportion to the density of states, which in doped crystals missed measurements by more, nearly always falling short, and sometimes had the wrong sign.", "The highest power factor is sought among the dopings of 10¹⁷ to 10²¹ per cm³ that give the coefficient the carriers' own sign, and leave the Fermi level within 0.5 eV of the gap.", "Doping only moves the Fermi level in the static crystal's bands, which is crude at 10²¹ per cm³. Phonon drag and polarons are left out, and whether the crystal can be so doped or so heated isn't calculated.", "The remaining notes are on the crystal's structure and ground state.", "The gap in r²SCAN is typically 20 to 30% too narrow, by our tests."], "caution": "Some of these results are doubtful; see the notes after them.", "structure": {"cell": {"a": 12.257, "b": 3.039, "c": 5.808, "beta": 103.8}, "sites": [["Ga", "4i", 0.0905, 0, 0.2948], ["Ga", "4i", 0.3413, 0, 0.1855], ["O", "4i", 0.1642, 0, 0.6091], ["O", "4i", 0.1733, 0, 0.0635], ["O", "4i", 0.4963, 0, 0.7562]], "relaxed_in": "r²SCAN", "starting_structure": "a measured one from the Crystallography Open Database"}, "values": {"net_doping_per_cm3": [1e+18, 1e+19, 1e+20, 1e+21], "seebeck_coefficient_microvolt_per_K": {"300 K": [-328, -147, -39, null], "600 K": [-417, -226, -76, null], "900 K": [-471, -276, -109, null]}, "seebeck_coefficient_with_scattering_by_density_of_states_microvolt_per_K": {"300 K": [-279, -110, -22, null], "600 K": [-369, -181, -47, null], "900 K": [-420, -228, -71, null]}, "seebeck_coefficient_by_axis_microvolt_per_K": {"best conducting": {"300 K": [-328, -147, -39, null], "600 K": [-417, -225, -76, null], "900 K": [-470, -276, -109, null]}, "second": {"300 K": [-328, -147, -39, null], "600 K": [-418, -226, -77, null], "900 K": [-471, -276, -109, null]}, "third": {"300 K": [-328, -147, -39, null], "600 K": [-417, -225, -76, null], "900 K": [-470, -276, -109, null]}}, "conductivity_over_relaxation_time_1e18_per_ohm_m_s": {"300 K": [0.1, 1.0, 9.2, null], "600 K": [0.098, 0.98, 9.1, null], "900 K": [0.096, 0.95, 9.0, null]}, "conductivity_over_relaxation_time_by_axis_1e18_per_ohm_m_s": {"best conducting": {"300 K": [0.1, 1.0, 9.4, null], "600 K": [0.1, 1.0, 9.3, null], "900 K": [0.098, 0.97, 9.2, null]}, "second": {"300 K": [0.1, 0.99, 9.2, null], "600 K": [0.097, 0.96, 9.1, null], "900 K": [0.095, 0.94, 8.9, null]}, "third": {"300 K": [0.099, 0.98, 9.1, null], "600 K": [0.097, 0.96, 9.0, null], "900 K": [0.094, 0.94, 8.8, null]}}, "fermi_level_above_the_conduction_band_bottom_eV": {"300 K": [-0.03, 0.05, 0.27, null], "600 K": [-0.12, 0.02, 0.26, null], "900 K": [-0.23, -0.04, 0.25, null]}, "conductivity_mass_in_electron_masses": {"300 K": [0.28, 0.28, 0.31, null], "600 K": [0.29, 0.29, 0.31, null], "900 K": [0.29, 0.3, 0.31, null]}, "seebeck_mass_in_electron_masses": {"300 K": [0.27, 0.28, 0.28, null], "600 K": [0.28, 0.28, 0.28, null], "900 K": [0.28, 0.28, 0.29, null]}, "highest_power_factor_over_relaxation_time_1e10_W_per_m_K2_s": {"300 K": 2.2, "600 K": 6.0, "900 K": 11}, "doping_at_that_power_factor_per_cm3": {"300 K": 1e+19, "600 K": 3e+19, "900 K": 7e+19}, "seebeck_coefficient_at_that_power_factor_microvolt_per_K": {"300 K": -129, "600 K": -136, "900 K": -134}, "gap_of_these_bands_eV": 4.18}, "ground_state": {"method": "r²SCAN", "program": "dft", "energy_above_hull_meV_per_atom": 0, "magnetic_order": "none"}, "notes_on_the_results": {"notes": ["The bands are r²SCAN's, corrected by a fit to HSE06's own levels at 59 k-points. Near the edges the fit misses a point that is left out of it by about 5 meV, on average.", "The bands have a gap of 4.18 eV, against a gap of 3.03 eV in r²SCAN with spin–orbit coupling.", "Within 0.3 eV of their bottom, the conduction bands have minima at Γ (one valley).", "A null Seebeck coefficient at one doping is where the Fermi level would lie over 0.5 eV beyond the gap, which wasn't calculated."]}, "run_times": {"this_property": ["r²SCAN+SOC single point with band energies, 5 runs (10 atoms, 96 k-points): from 24 s (bands at 54 k-points) to 63 s (bands at 119 k-points) on 16 vCPUs, summing to 3.4 min.", "Gaussian-process model of a hybrid's correction to the bands, 3 runs: 2 s each on 4 vCPUs, summing to 6 s.", "HSE06+SOC single point with band energies, 2 runs (10 atoms, 36 k-points, light settings): 6.7 min (bands at 20 k-points) and 9.9 min (bands at 26 k-points) on 16 vCPUs (AMD EPYC).", "BoltzTraP2, band interpolation and Boltzmann transport (10 atoms, 8 bands, 328 irreducible k-points): 7 s on 4 vCPUs (AMD EPYC).", "BoltzTraP2, band interpolation and search for valleys (10 atoms, 8 bands, 328 irreducible k-points): 4 s on 4 vCPUs (AMD EPYC).", "Together these used 5.4 vCPU-hours."]}}